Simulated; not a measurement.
{"formula": "NaCoS2", "space_group": "P-3m1", "property": "spin–orbit splittings at the band edges", "method": {"name": "r²SCAN with spin–orbit coupling", "program": "dft", "known_error": "In our tests on 11 semiconductors with no atom heavier than tellurium, r²SCAN's split-off energies were typically 5% under the measured ones (in Carrier and Wei, arXiv:cond-mat/0403409), while its gaps are usually too narrow, and its spin splittings have had only one test against measurement (Sakano et al., arXiv:1205.3005)."}, "notes": ["The bands, and so the gap, were made self-consistent with spin–orbit coupling, with no atom moved.", "The crystal has an inversion, which with time reversal keeps every level twofold, so no band's spins are split.", "Coordinates of k are in the reciprocal axes of the conventional cell.", "The remaining notes are on the crystal's structure and ground state.", "The gap in r²SCAN is typically 20 to 30% too narrow, by our tests."], "values": {"r²SCAN_gap_without_the_coupling_eV": 1.24, "r²SCAN_gap_with_the_coupling_eV": 1.23, "valence_top_at": "near k = (0.06, 0.07, 0.5)", "conduction_bottom_at": "near k = (0.26, 0, 0.33)", "valence_spin_splitting_meV": 0, "valence_spin_splitting_coefficient_α_eV_Å": 0, "conduction_spin_splitting_meV": 0, "conduction_spin_splitting_coefficient_α_eV_Å": 0}, "structure": {"cell": {"a": 3.425, "c": 6.354}, "sites": [["Na", "1a", 0, 0, 0], ["Co", "1b", 0, 0, 0.5], ["S", "2d", "1/3", "2/3", 0.3179]], "relaxed_in": "r²SCAN", "starting_structure": "a calculated one, made by putting other elements into a structure from the Materials Project or the Crystallography Open Database and relaxing it with the learned potential PET-OMat"}, "ground_state": {"method": "r²SCAN", "program": "dft", "energy_above_hull_meV_per_atom": 0, "magnetic_order": "none"}, "notes_on_the_results": {"notes": ["Without the coupling, neither edge is a threefold level that lies clear of the other bands, so no split-off energy is given."]}, "run_times": {"this_property": ["r²SCAN+SOC single point with band energies (4 atoms, 196 k-points, with a search for the band edges over many further k-points): 7 s on 4 vCPUs (AMD EPYC)."]}}